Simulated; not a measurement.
{"formula": "ZnInGaO4", "space_group": "R3m", "property": "point defect", "of": {"defect": "Pb on Zn's site"}, "method": {"name": "HSE06 supercell at one k-point, with the atoms relaxed from where r²SCAN left them after a search in PBEsol, and corrected for its size, with r²SCAN's changes of energy in a larger supercell of 175 atoms", "program": "VASP 6.6.1, with our DFT code for the band gap and the permittivities, and pydefect 0.10.1 for the correction", "known_error": "This sort of defect wasn't checked systematically, but donors' levels deeper than 0.1 eV were 0.3 eV from measured ones on average, and anion vacancies' 0.5 eV; those tests had no larger supercell and no relaxation in the hybrid. This method failed a later check on impurities of many sorts, though it would have passed without the cases in Ge. It missed 11 of 52 measured levels, and we allowed at most a fifth. With each missed one put at a band edge, it was off by 17% of the gap on average, and a guess of mid-gap by 24%. That leaves out 54 more, which it hadn't settled or hadn't been run for. Of the 33 in hosts other than Ge it missed 2, and was off by 9%, against that guess's 24%."}, "notes": ["Charges from +2 to 0 were calculated, in a supercell of 63 atoms whose images lie 9.9 Å apart. There, at one mean-value k-point, away from Γ, VASP relaxed twelve defect structures with PBEsol, and then, with r²SCAN, the best at each charge that the defect held. A relaxation stops, often at its first step in the second functional, once it is predicted to gain under 4 meV more in the first or 8 meV in the second, and that gain is counted. One that runs out of steps may have up to 50 meV left. The size correction (after Kumagai and Oba) uses a static permittivity of 9.4 to 13.0 by axis.", "Only the nearest neighbours are listed, so longer bonds may be left out.", "The remaining notes are on the crystal's structure and ground state.", "The gap of an oxide of Zn, Cd, In or tetravalent Sn in r²SCAN is often half the real one."], "caution": "Some of these results are doubtful; see the notes after them.", "structure": {"cell": {"a": 3.311, "c": 25.764}, "sites": [["Zn", "3a", 0, 0, 0], ["In", "3a", 0, 0, 0.2157], ["Ga", "3a", 0, 0, 0.4316], ["O", "3a", 0, 0, 0.0977], ["O", "3a", 0, 0, 0.3553], ["O", "3a", 0, 0, 0.5074], ["O", "3a", 0, 0, 0.9235]], "relaxed_in": "r²SCAN", "starting_structure": "a calculated one from the Materials Project"}, "values": {"host_band_gap_eV": 3.03, "stable_charges": [2, 1, 0], "further_charges_may_be_stable": true, "transition_levels": [{"charges": "+2/+1", "above_valence_band_eV": 1.99, "below_conduction_band_eV": 1.04}, {"charges": "+1/0", "above_valence_band_eV": 2.21, "below_conduction_band_eV": 0.82}], "capture_of_a_carrier": {"charge_before": 1, "captures": "hole", "zero_phonon_line_eV": 1.99, "relaxation_energy_eV": 1.0, "mean_phonon_energy_meV": 63, "huang_rhys_factor": 15.8, "classical_barrier_to_nonradiative_capture_eV": 0.24, "emission_peak_if_radiative_eV": 0.99, "emission_width_at_300_K_eV": 0.65}}, "ground_state": {"method": "r²SCAN", "program": "our DFT code", "energy_above_hull_meV_per_atom": 22, "magnetic_order": "none"}, "notes_on_the_results": {"notes": ["VASP then relaxed the perfect cell and three of the defect's structures in HSE06, on the same lattice. The perfect cell's atoms moved by up to 0.02 Å, which gained 0.02 eV, and the defect's structures were given the same moves beforehand. The valence-band top is the perfect cell's highest level, moved by r²SCAN's step from its k-point to the true top. The gap of 3.03 eV is HSE06's by our DFT code on r²SCAN's structure, plus the 0.02 eV by which relaxing widened it at the cell's k-point.", "With r²SCAN, VASP also relaxed the states that are stable or nearly so in a larger supercell, of 175 atoms whose images lie 12.8 Å apart, and corrected them likewise. That changed their energies by −0.07 eV at +2, −0.07 eV at +1 and −0.11 eV at 0. HSE06 wasn't run in that cell, and its energies at those charges are given the same changes.", "As the Fermi level rises through the gap, the defect's charge goes from +2 to +1, then 0. (+2/+1) lies 1.99 eV above the valence-band top and 1.04 eV below the conduction-band bottom. (+1/0) lies 2.21 eV above the valence-band top and 0.82 eV below the conduction-band bottom. No negative state was found to be stable in the gap.", "Counting from the valence-band top, the study from r²SCAN's energies, in HSE06's gap of 3.01 eV on r²SCAN's structure, has (+2/+1) at 1.90 eV; (+1/0) at 2.20 eV.", "At a charge of +2, it has 5 O at 2.05 to 2.36 Å, where Zn had 5 O at 1.98 to 2.53 Å. At a charge of +1, with one unpaired electron and 86% of the atoms' spin on one Pb and four O, it has 5 O at 2.15 to 2.47 Å, where Zn had 5 O at 1.98 to 2.53 Å. At a charge of 0, it has 5 O at 2.25 to 2.55 Å, where Zn had 5 O at 1.98 to 2.53 Å.", "The defect's own relaxation in HSE06 gained 0.02 eV at +2, 0.03 eV at +1 and 0.03 eV at 0.", "At a charge of +1 the defect can capture a hole from the valence-band top, which frees 1.99 eV. The atoms then move, by 1.7 amu^½ Å in mass-weighted distance, and give 1.00 eV to phonons, so the emission peaks at 0.99 eV. Of that relaxation, 0.34 eV is the correction for the cell's size, mostly for the ions' polarisation beyond it. The motion and its forces are only those within the cell. By the forces that set off that motion, the phonons' mean energy is 63 meV, and so the Huang–Rhys factor is 16. That makes the band 0.59 eV wide at half its height in the cold, and 0.65 eV at 300 K. The two states' parabolas cross 0.24 eV up, which is the classical barrier to capture without light. Any error in HSE06's gap passes into these energies. Stiff modes rule the phonons' mean energy, so the Huang–Rhys factor is a lower bound. In our one test, HSE06 put the emission of C in GaN 0.6 eV too low.", "Spin–orbit coupling is left out, and could move a level in the 6p shell of Pb by half an eV or more, though hardly one in its 6s shell. No run was made at a negative charge, since the search stops where PBEsol shows no level of the defect's own for more electrons, so such a state isn't ruled out.", "The charge +1 is stable by only 0.11 eV, which is within this method's error, so it may not be stable at all. HSE06 often makes so wide a gap too narrow, by a few tenths of an eV or, in the widest, by over 2 eV, so levels may lie further from one edge or both than is given, and one just inside the true gap may be missed.", "The functionals r²SCAN, HSE06 and DD-RSH-CAM agree that this defect can turn positive (a donor level), and that it is stable at a charge of +2, +1 and 0. A level counts here however deep it is, and needn't dope the crystal. Further charges may be stable in each. Of the levels that can be compared, (+2/+1) differs most: r²SCAN, HSE06 and DD-RSH-CAM put it 63%, 66% and 69% of the way up their gaps, and differ by 6% of the gap. These results aren't independent: each hybrid starts from r²SCAN's structures and spins and tries no other charge, and r²SCAN takes HSE06's band edges.", "Across a series of dopants on Zn's site in this crystal, r²SCAN, HSE06 and DD-RSH-CAM mostly agree on the trend of the levels that all three give as values. Among 15 dopants, 74 pairs of those levels have the same charges and lie at least 5% of the gap apart in some functional, and all three put 62 of these pairs in the same order. That leaves out any level that one of them doesn't settle, on which they may agree less. On whether a dopant can turn positive, negative, both or neither anywhere in the gap, they agree for 13 of the 15 whose stable charges all three give."]}, "run_times": {"this_property": ["Our DFT code, r²SCAN single point (7 atoms, 121 k-points): 4 s on 4 vCPUs (AMD EPYC).", "Our DFT code, HSE06 single point with band energies (7 atoms, 121 k-points, bands at 3 k-points): 31 s on 16 vCPUs (AMD EPYC).", "Our DFT code, r²SCAN single point with band energies (7 atoms, 432 k-points, bands at 4 k-points): 5 s on 4 vCPUs (AMD EPYC).", "Our DFT code, r²SCAN DFPT Γ-point phonons, permittivity and Born charges with their ground state (7 atoms, 256 k-points, further k-points of its own for the field's response): 15 s on 16 vCPUs (AMD EPYC).", "pydefect, finite-size charge corrections, 14 runs: 1 to 4 s each on 4 vCPUs, summing to 30 s.", "Its runs, timed or not, include those on the perfect crystal, and the semilocal search for the defect's structures."]}}